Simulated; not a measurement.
{"formula": "CuSn", "space_group": "P6_3/mmc", "property": "Bader charges", "method": {"name": "r²SCAN, with Bader's analysis of the density", "program": "our DFT code", "known_error": "In our tests on over 100 crystals, our DFT code's and VASP's mean charges of an element differed by 0.01 e in the median, and by about 0.3 e at most, in perchlorates, where our DFT code's match a calculation with all the electrons."}, "notes": ["A Bader charge is not an oxidation state: in a salt it's usually smaller, and in an alloy it also counts how the atoms share the space.", "Our own script averages the atoms' charges, and gives any maximum of the density on a bond between two like atoms of a non-metal or metalloid to those atoms.", "Electrons between the atoms, as in an electride, count as an atom's unless the density has a maximum there.", "The values leave out spin–orbit coupling.", "The remaining notes are on the crystal's structure and ground state.", "r²SCAN puts grey tin, the reference for Sn, about 0.1 eV per atom too far below white tin, the metal (against the real difference in Mehl et al., arXiv:2010.07168). So a metal's formation energy can be about 0.1 eV too high for each Sn atom, as our fit to measured intermetallics also finds, with a wide scatter. That changes its energy above the hull only where elemental Sn is a competing phase."], "values": {"mean_charges_e": {"Cu": -0.28, "Sn": 0.28}, "mean_basin_volumes_Å3": {"Cu": 14.7, "Sn": 22.5}}, "structure": {"cell": {"a": 4.135, "c": 5.021}, "sites": [["Cu", "2a", 0, 0, 0], ["Sn", "2c", "1/3", "2/3", 0.25]], "relaxed_in": "r²SCAN", "starting_structure": "a calculated one from the Materials Project"}, "ground_state": {"method": "r²SCAN", "program": "our DFT code", "energy_above_hull_meV_per_atom": 11, "magnetic_order": "none"}, "run_times": {"this_property": ["Our DFT code, r²SCAN single point with Bader charges (4 atoms, 3,328 k-points): 8 s on 4 vCPUs (AMD EPYC)."]}}